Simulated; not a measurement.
{"formula": "SrCuScSe3", "space_group": "Cmcm", "property": "phonon spectrum", "method": {"name": "harmonic phonons by finite displacements in r²SCAN", "program": "The DFT code for the forces and phonopy 4.13 for the interpolation, with our own scripts for the force constants and sums", "known_error": "In our tests of r²SCAN on insulators without moments, the highest optical frequency at Γ, without any longitudinal shift, was typically 1.3% from the measured one (91 crystals) and the entropy at 298 K 1.2% (62), with nine in ten within about 6 and 4%, but one soft polar mode was 30% too low."}, "notes": ["The force constants are from frozen waves at 6 distinct wavevectors, on a superlattice that is at least 7 Å across.", "The LO–TO splitting is from Born charges and ε∞ found by perturbation theory with r²SCAN.", "The optical frequencies at Γ are without the shift of the longitudinal modes.", "On a superlattice under 10 Å across the displacements may be off by 5% or more, since it has few of the long waves on which they rest.", "The sums over the modes are given whether or not the crystal survives to each temperature, and leave out anharmonicity and thermal expansion.", "An instability between the calculated wavevectors could be missed, as could a weak one to a uniform strain.", "The Debye temperature is that of a Debye spectrum with the same mean frequency, and can lie far from the usual one, which rests on the sound waves.", "The dispersion's lines are in the reciprocal axes of the conventional cell, and run from Γ up to the wave that doubles the primitive cell. A point with * is interpolated, which is least sure for the lowest branches, and can make a real mode imaginary. At ζ = 0 the longitudinal modes have their shift for that direction. On a superlattice under 10 Å across, a low mode with * can be off by half or more, as one was in our test of HfVGe.", "Wavevectors q are in the reciprocal axes of the conventional cell. After ≡ comes the shortest equivalent one.", "The remaining notes are on the crystal's structure and ground state.", "r²SCAN puts Cu's and Ag's filled d levels too high, so such a compound's gap is typically 0.6 to 1.1 eV too narrow, and can close."], "values": {"has_imaginary_modes": false, "highest_frequency_cm-1": 270, "optical_frequencies_at_gamma_cm-1": [55, 61, 68, 71, 73, 80, 91, 94, 96, 106, 108, 108, 109, 119, 122, 132, 142, 152, 155, 165, 168, 177, 178, 178, 178, 183, 186, 191, 193, 196, 231, 242, 251], "highest_longitudinal_frequency_at_gamma_cm-1": 270, "frequencies_at_zone_boundary_cm-1": {"q = (1, 0, 0) ≡ (0, 1, 0)": [17, 57, 59, 60, 63, 65, 70, 71, 76, 82, 83, 90, 100, 104, 114, 118, 118, 122, 127, 140, 153, 156, 171, 171, 174, 178, 181, 183, 185, 187, 190, 192, 196, 243, 248, 268], "q = (0, 0, 1/2)": [27, 27, 39, 39, 63, 63, 74, 74, 86, 86, 101, 101, 108, 108, 116, 116, 122, 122, 128, 128, 154, 154, 157, 157, 178, 178, 185, 185, 188, 188, 196, 196, 235, 235, 257, 257], "q = (1, 0, 1/2) ≡ (0, 1, 1/2)": [51, 51, 62, 62, 66, 66, 66, 66, 76, 76, 97, 97, 98, 98, 114, 114, 124, 124, 127, 127, 155, 155, 156, 156, 181, 181, 185, 185, 186, 186, 191, 191, 233, 233, 258, 258], "q = (1/2, 1/2, 0)": [61, 63, 69, 73, 77, 80, 85, 92, 92, 102, 102, 113, 116, 120, 127, 129, 132, 137, 147, 147, 157, 161, 165, 175, 178, 179, 182, 182, 182, 186, 191, 198, 200, 219, 224, 240], "q = (1/2, 1/2, 1/2)": [63, 63, 71, 71, 78, 78, 89, 89, 102, 102, 114, 114, 120, 120, 127, 127, 130, 130, 147, 147, 156, 156, 164, 164, 183, 183, 183, 183, 188, 188, 199, 199, 207, 207, 232, 232]}, "dispersion_cm-1": {"(ζ, 0, 0)": {"ζ = 0": [0, 0, 0, 55, 61, 68, 71, 73, 80, 91, 94, 96, 106, 108, 109, 110, 119, 122, 132, 142, 152, 165, 168, 177, 178, 178, 178, 181, 183, 191, 193, 197, 231, 242, 251, 251], "ζ = 1/2*": [62, 63, 72, 72, 77, 80, 81, 92, 93, 100, 104, 113, 116, 120, 127, 128, 132, 137, 145, 149, 157, 161, 166, 175, 178, 179, 181, 182, 184, 185, 191, 198, 200, 221, 224, 239], "ζ = 1": [17, 57, 59, 60, 63, 65, 70, 71, 76, 82, 83, 90, 100, 104, 114, 118, 118, 122, 127, 140, 153, 156, 171, 171, 174, 178, 181, 183, 185, 187, 190, 192, 196, 243, 248, 268]}, "(0, ζ, 0)": {"ζ = 0": [0, 0, 0, 55, 61, 68, 71, 73, 80, 91, 94, 96, 107, 108, 109, 109, 122, 132, 142, 150, 152, 155, 165, 169, 177, 178, 178, 182, 183, 186, 191, 193, 197, 231, 246, 270], "ζ = 1/2*": [16, 35, 49, 58, 61, 66, 69, 71, 73, 86, 92, 92, 101, 107, 110, 114, 120, 130, 141, 141, 153, 156, 167, 171, 176, 177, 179, 183, 184, 186, 190, 194, 195, 240, 245, 269], "ζ = 1": [17, 57, 59, 60, 63, 65, 70, 71, 76, 82, 83, 90, 100, 104, 114, 118, 118, 122, 127, 140, 153, 156, 171, 171, 174, 178, 181, 183, 185, 187, 190, 192, 196, 243, 248, 268]}, "(0, 0, ζ)": {"ζ = 0": [0, 0, 0, 57, 61, 68, 71, 73, 80, 91, 94, 96, 106, 109, 109, 117, 119, 122, 132, 142, 152, 155, 165, 168, 178, 178, 178, 183, 186, 190, 193, 197, 226, 242, 251, 263], "ζ = 1/4*": [12, 20, 33, 48, 54, 73, 74, 76, 77, 90, 96, 101, 106, 107, 109, 117, 118, 124, 131, 138, 153, 155, 159, 162, 177, 178, 184, 185, 186, 189, 194, 196, 229, 240, 253, 261], "ζ = 1/2": [27, 27, 39, 39, 63, 63, 74, 74, 86, 86, 101, 101, 108, 108, 116, 116, 122, 122, 128, 128, 154, 154, 157, 157, 178, 178, 185, 185, 188, 188, 196, 196, 235, 235, 257, 257]}}, "density_of_states": {"bin_width_cm-1": 20, "percent_of_modes": [0, 1, 4, 15, 8, 13, 12, 7, 9, 20, 3, 5, 2, 0]}, "mean_frequency_cm-1": 138, "mean_frequency_by_element_cm-1": {"Sr": 100, "Cu": 123, "Sc": 183, "Se": 142}, "debye_temperature_of_the_mean_frequency_K": 266, "widest_gap_cm-1": 0, "zero_point_energy_meV_per_atom": 25.8, "vibrational_free_energy_meV_per_atom": {"50 K": 25, "100 K": 20, "200 K": -2, "298 K": -36, "600 K": -184, "1000 K": -440}, "vibrational_entropy_J_per_K_mol_atoms": {"50 K": 4.6, "100 K": 14.1, "200 K": 28.4, "298 K": 37.8, "600 K": 54.8, "1000 K": 67.5}, "isochoric_heat_capacity_J_per_K_mol_atoms": {"50 K": 9.2, "100 K": 17.9, "200 K": 22.8, "298 K": 23.9, "600 K": 24.7, "1000 K": 24.8}, "isochoric_specific_heat_at_298_K_J_per_g_K": 0.331, "mean_on_site_force_constant_N_per_m": {"Sr": 59, "Cu": 67, "Sc": 96, "Se": 104}, "rms_displacement_along_one_axis_at_298_K_Å": {"Sr": 0.116, "Cu": 0.117, "Sc": 0.096, "Se": 0.092}, "rms_displacement_along_one_axis_at_0_K_Å": {"Sr": 0.047, "Cu": 0.051, "Sc": 0.049, "Se": 0.042}, "rms_displacement_by_axis_at_298_K_Å": {"Sr": {"a": 0.088, "b": 0.107, "c": 0.145}, "Cu": {"a": 0.12, "b": 0.116, "c": 0.116}, "Sc": {"a": 0.091, "b": 0.1, "c": 0.096}, "Se": {"a": 0.089, "b": 0.094, "c": 0.095}}}, "structure": {"cell": {"a": 3.987, "b": 13.438, "c": 10.186}, "sites": [["Sr", "4c", 0, 0.2484, 0.25], ["Cu", "4c", 0, 0.5296, 0.25], ["Sc", "4a", 0, 0, 0], ["Se", "4c", 0, 0.9249, 0.25], ["Se", "8f", 0, 0.366, 0.5573]], "relaxed_in": "r²SCAN", "starting_structure": "a calculated one, made by putting other elements into a structure from the Materials Project or the Crystallography Open Database and relaxing it with the learned potential PET-OMat"}, "ground_state": {"method": "r²SCAN", "program": "dft", "energy_above_hull_meV_per_atom": 0, "magnetic_order": "none"}, "notes_on_the_results": {"notes": ["The zone's boundary is listed only where a wave doubles the cell. The softest mode there has 54% of its kinetic energy on Se, 23% on Sr and 15% on Sc, and moves the atoms mostly along c. Sc moves furthest.", "The spectrum has no gap wider than 6 cm⁻¹."]}, "run_times": {"this_property": ["r²SCAN single point (12 atoms, 192 k-points): 43 s on 4 vCPUs (AMD EPYC).", "r²SCAN single point, 54 runs: from 18 s (12 atoms, 192 k-points) to 1.9 min (24 atoms, 96 k-points) on 16 vCPUs, summing to 48 min.", "r²SCAN DFPT permittivity and Born charges with their ground state (12 atoms, 96 k-points, further k-points of its own for the field's response): 88 s on 16 vCPUs (AMD EPYC).", "phonopy, phonon spectrum and thermal properties from given force constants (12 atoms): 2 s on 4 vCPUs (AMD EPYC).", "phonopy, phonon density of states from given force constants (12 atoms): 2 s on 4 vCPUs (AMD EPYC).", "phonopy, phonon dispersion from given force constants (12 atoms): 2 s on 4 vCPUs (AMD EPYC).", "Together these used 13 vCPU-hours."]}}